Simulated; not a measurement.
{"formula": "Zn3(BO3)2", "space_group": "P-1", "property": "Seebeck coefficient against doping and temperature", "of": {"carriers": "electrons"}, "method": {"name": "Boltzmann equation at a constant relaxation time, on HSE06's bands with spin–orbit coupling, as our own script fitted them to its levels and r²SCAN's", "program": "The DFT code and BoltzTraP2 26.3.1", "known_error": "In our only tests with gaps over 1 eV in r²SCAN, on three oxides and TiCoSb, whose gaps reach 2.2 eV, it fell short of all 14 measured coefficients, typically by a third. Our checks add no k-points between the lines that a note describes, so a value can occasionally be off by several times what they show, above all where many bands cross near an edge, as in a supercell."}, "notes": ["Each mass is that of one parabolic band with as many electrons and the same conductivity or Seebeck coefficient.", "The values without an axis are for grains of all orientations side by side. In so low a symmetry the axes are the conductivity's principal ones, which are found anew at each doping and temperature.", "While one sign of carrier conducts, the coefficient depends on how the relaxation time changes with energy, and not on its length. The second set of values has scattering in proportion to the density of states, which in doped crystals missed measurements by more, nearly always falling short, and sometimes had the wrong sign.", "The highest power factor is sought among the dopings of 10¹⁷ to 10²¹ per cm³ that give the coefficient the carriers' own sign, and leave the Fermi level within 0.5 eV of the gap.", "Doping only moves the Fermi level in the static crystal's bands, which is crude at 10²¹ per cm³. Phonon drag and polarons are left out, and whether the crystal can be so doped or so heated isn't calculated.", "The remaining notes are on the crystal's structure and ground state.", "The gap in r²SCAN is typically 20 to 30% too narrow, by our tests."], "caution": "Some of these results are doubtful; see the notes after them.", "values": {"net_doping_per_cm3": [1e+18, 1e+19, 1e+20, 1e+21], "seebeck_coefficient_microvolt_per_K": {"300 K": [-393, -204, -63, null], "600 K": [-483, -288, -116, null], "900 K": [-536, -340, -157, null]}, "seebeck_coefficient_with_scattering_by_density_of_states_microvolt_per_K": {"300 K": [-349, -164, -41, null], "600 K": [-437, -244, -82, null], "900 K": [-488, -293, -116, null]}, "seebeck_coefficient_by_axis_microvolt_per_K": {"best conducting": {"300 K": [-393, -204, -64, null], "600 K": [-484, -288, -117, null], "900 K": [-537, -341, -158, null]}, "second": {"300 K": [-394, -204, -62, null], "600 K": [-483, -288, -116, null], "900 K": [-536, -339, -157, null]}, "third": {"300 K": [-393, -204, -63, null], "600 K": [-483, -288, -116, null], "900 K": [-536, -339, -157, null]}}, "conductivity_over_relaxation_time_1e18_per_ohm_m_s": {"300 K": [0.061, 0.6, 5.8, null], "600 K": [0.059, 0.59, 5.8, null], "900 K": [0.058, 0.58, 5.7, null]}, "conductivity_over_relaxation_time_by_axis_1e18_per_ohm_m_s": {"best conducting": {"300 K": [0.061, 0.61, 5.9, null], "600 K": [0.06, 0.6, 5.9, null], "900 K": [0.059, 0.59, 5.8, null]}, "second": {"300 K": [0.061, 0.61, 5.9, null], "600 K": [0.06, 0.6, 5.8, null], "900 K": [0.058, 0.58, 5.7, null]}, "third": {"300 K": [0.059, 0.59, 5.7, null], "600 K": [0.058, 0.58, 5.6, null], "900 K": [0.057, 0.57, 5.5, null]}}, "fermi_level_above_the_conduction_band_bottom_eV": {"300 K": [-0.05, 0.02, 0.17, null], "600 K": [-0.16, -0.03, 0.15, null], "900 K": [-0.29, -0.1, 0.13, null]}, "conductivity_mass_in_electron_masses": {"300 K": [0.47, 0.47, 0.48, null], "600 K": [0.47, 0.48, 0.49, null], "900 K": [0.48, 0.49, 0.5, null]}, "seebeck_mass_in_electron_masses": {"300 K": [0.46, 0.46, 0.46, null], "600 K": [0.46, 0.46, 0.47, null], "900 K": [0.47, 0.47, 0.47, null]}, "highest_power_factor_over_relaxation_time_1e10_W_per_m_K2_s": {"300 K": 2.8, "600 K": 7.9, "900 K": 14}, "doping_at_that_power_factor_per_cm3": {"300 K": 3e+19, "600 K": 8e+19, "900 K": 1e+20}, "seebeck_coefficient_at_that_power_factor_microvolt_per_K": {"300 K": -132, "600 K": -133, "900 K": -134}, "gap_of_these_bands_eV": 4.85}, "structure": {"cell": {"a": 6.292, "b": 8.234, "c": 10.016, "alpha": 90.16, "beta": 90.25, "gamma": 73.27}, "sites": [["Zn", "2i", 0.0151, 0.2885, 0.4186], ["Zn", "2i", 0.1083, 0.0665, 0.1566], ["Zn", "2i", 0.2227, 0.1054, 0.6767], ["Zn", "2i", 0.2498, 0.4006, 0.076], ["Zn", "2i", 0.4389, 0.7171, 0.1782], ["Zn", "2i", 0.4806, 0.7221, 0.6605], ["B", "2i", 0.1572, 0.577, 0.326], ["B", "2i", 0.1829, 0.5867, 0.8247], ["B", "2i", 0.3391, 0.9006, 0.9164], ["B", "2i", 0.3354, 0.9324, 0.4131], ["O", "2i", 0.0031, 0.3081, 0.1156], ["O", "2i", 0.0257, 0.7162, 0.3915], ["O", "2i", 0.1691, 0.0088, 0.8442], ["O", "2i", 0.1813, 0.0631, 0.3497], ["O", "2i", 0.2199, 0.5932, 0.1966], ["O", "2i", 0.2288, 0.4225, 0.3894], ["O", "2i", 0.2401, 0.6161, 0.6965], ["O", "2i", 0.3053, 0.4478, 0.8945], ["O", "2i", 0.3296, 0.9042, 0.0535], ["O", "2i", 0.3273, 0.9138, 0.5495], ["O", "2i", 0.4903, 0.2136, 0.1488], ["O", "2i", 0.498, 0.1787, 0.6597]], "relaxed_in": "r²SCAN", "starting_structure": "a calculated one from the Materials Project"}, "ground_state": {"method": "r²SCAN", "program": "dft", "energy_above_hull_meV_per_atom": 25, "magnetic_order": "none"}, "notes_on_the_results": {"notes": ["The bands are r²SCAN's, corrected by a fit to HSE06's own levels at 36 k-points. Near the edges the fit misses a point that is left out of it by about 3 meV, on average.", "The bands have a gap of 4.85 eV, against a gap of 3.47 eV in r²SCAN with spin–orbit coupling.", "Within 0.3 eV of their bottom, the conduction bands have minima at Γ (one valley).", "The sums count the calculated bands' states within 1.2 eV of the band edges, with BoltzTraP2's limit on the Fermi function's argument (fd._FD_XMAX) set to 60. For the second set, our script finds the mean squared velocity at each energy in bins of 0.005 meV, on up to eight randomly shifted k-meshes.", "BoltzTraP2 interpolated the bands from 1,652 k-points that symmetry leaves distinct, and misses further points near the edges by about 1 meV. The crystal's lattice planes lie up to 10.0 Å apart, so each k-point near a band edge was put on a line of 16 across the zone, at right angles to those planes. As a check, the sums were repeated with lines of half as many, and with a Fourier series that is smoother from one line to the next, each time with other random shifts. That changes the given tables of Seebeck coefficients and conductivities by 3% or less, with a coefficient's size taken as at least 86 μV/K and at most 500.", "A null Seebeck coefficient at one doping is where the Fermi level would lie over 0.5 eV beyond the gap, which wasn't calculated."]}, "run_times": {"this_property": ["r²SCAN+SOC single point with band energies, 11 runs (44 atoms, 24 k-points): from 21 s (bands at 4 k-points) to 1.7 min (bands at 45 k-points) on 16 vCPUs, summing to 12 min.", "Gaussian-process model of a hybrid's correction to the bands, 3 runs: 2 to 4 s each on 4 vCPUs (Intel Xeon), summing to 10 s.", "HSE06+SOC single point with band energies, 5 runs (44 atoms, 8 k-points, bands at 6 k-points, light settings): 1.7 to 2.9 min each on 32 vCPUs (AMD EPYC), summing to 12 min.", "r²SCAN+SOC single point with band energies, 25 runs (44 atoms, 24 k-points): from 79 s (bands at 52 k-points) to 11 min (bands at 53 k-points) on 16 vCPUs (Intel Xeon), summing to 1.7 h.", "BoltzTraP2, band interpolation and Boltzmann transport, 3 runs (44 atoms, 21 bands): from 37 s to 55 s (both of those: 1,652 irreducible k-points) on 4 vCPUs, summing to 2.2 min.", "BoltzTraP2, band interpolation and search for valleys (44 atoms, 21 bands, 354 irreducible k-points): 3 s on 4 vCPUs (Intel Xeon).", "Together these used 37 vCPU-hours."]}}